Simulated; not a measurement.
{"formula": "Ba2AuZnN", "space_group": "P2_1/m", "property": "Bader charges", "method": {"name": "r²SCAN+rVV10, with Bader's analysis of the density", "program": "our DFT code", "known_error": "In our tests on over 100 crystals, our DFT code's and VASP's mean charges of an element differed by 0.01 e in the median, and by about 0.3 e at most, in perchlorates, where our DFT code's match a calculation with all the electrons."}, "notes": ["A Bader charge is not an oxidation state: in a salt it's usually smaller, and in an alloy it also counts how the atoms share the space.", "Our own script averages the atoms' charges, and gives any maximum of the density on a bond between two like atoms of a non-metal or metalloid to those atoms.", "Electrons between the atoms, as in an electride, count as an atom's unless the density has a maximum there.", "The values leave out spin–orbit coupling."], "structure": {"cell": {"a": 7.015, "b": 4.376, "c": 8.93, "beta": 109.28}, "sites": [["Ba", "2e", 0.1636, 0.25, 0.3722], ["Ba", "2e", 0.2161, 0.25, 0.969], ["Au", "2e", 0.6529, 0.25, 0.3094], ["Zn", "2e", 0.5418, 0.25, 0.7268], ["N", "2e", 0.8294, 0.25, 0.8283]], "relaxed_in": "r²SCAN+rVV10", "starting_structure": "a calculated one from the Alexandria database"}, "values": {"mean_charges_e": {"Ba": 1.29, "Au": -1.19, "Zn": 0.29, "N": -1.67}, "mean_basin_volumes_Å3": {"Ba": 28.1, "Au": 36.6, "Zn": 17.9, "N": 18.7}}, "ground_state": {"method": "r²SCAN+rVV10", "program": "our DFT code", "energy_above_hull_meV_per_atom": 53, "magnetic_order": "none"}, "run_times": {"this_property": ["Our DFT code, r²SCAN+rVV10 single point with Bader charges (10 atoms, 336 k-points): 22 s on 16 vCPUs (AMD EPYC)."]}}